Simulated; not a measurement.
{"formula": "ErMn2O5", "space_group": "Pbam", "property": "altermagnetism and spin splitting", "method": {"name": "r²SCAN+U (U = 1.7 eV on Mn)", "program": "our DFT code", "known_error": "Its classing of a given order agreed with a second analysis for all 137 antiferromagnets in our tests, so it is as sure as the calculated order and structure."}, "notes": ["These values belong to the calculated collinear order, which may well not be the real one, and another order would have others.", "The class leaves out the moments of the 4f electrons that are held in the core, and so holds only while those have no order of their own.", "The remaining notes are on the crystal's structure and ground state.", "Er is calculated as trivalent, with its 4f electrons held in the core, so their moment and levels are left out. Its PAW file is pslibrary's, regenerated with an added f projector that was set by agreement with VASP.", "In our tests on oxides, the gap in r²SCAN with a U missed measured ones by 0.5 eV on average, and was about as often too wide as too narrow.", "r²SCAN+U can choose the wrong magnetic order, or give one to a crystal that really has none."], "structure": {"cell": {"a": 7.182, "b": 8.44, "c": 5.674}, "sites": [["Er", "4g", 0.1361, 0.3291, 0], ["Mn", "4e", 0, 0, 0.2538], ["Mn", "4h", 0.0862, 0.6514, 0.5], ["O", "4f", 0, 0.5, 0.2692], ["O", "4g", 0.1642, 0.0573, 0], ["O", "4h", 0.1509, 0.0693, 0.5], ["O", "8i", 0.1078, 0.7939, 0.2405]], "relaxed_in": "r²SCAN+U (U = 1.7 eV on Mn)", "starting_structure": "a measured one from the Crystallography Open Database"}, "values": {"is_altermagnet_without_4f_moments": false, "largest_spin_moment_within_a_sphere_without_4f_moments_μB": 3.27, "best_other_order_less_best_altermagnet_meV_per_magnetic_atom": -5.3}, "ground_state": {"method": "r²SCAN+U", "program": "our DFT code", "energy_above_hull_meV_per_atom": 0, "magnetic_order_without_4f_moments": "antiferromagnetic"}, "notes_on_the_results": {"notes": ["In the calculated order, spins are parallel out to 2.79 Å, and opposed in all of the Mn2–Mn2 pairs at 2.84 Å and in none of the Mn1–Mn1 pairs at 2.88 Å. An element's sites are numbered as they come in the structure. The real crystal's pattern can be another.", "It isn't an altermagnet, since a translation takes one spin's atoms to the other's, which makes the two spins' bands the same at every k-point. Of the orders that were searched, the best altermagnet lies 5.3 meV per Mn higher. That compares the best order of each sort on the structure and k-points of the search's rougher runs, and so leaves out what each gains by relaxing."]}}